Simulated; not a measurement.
{"material": "amorphous Si₈₇Ca₁₃ oxynitride with 62% N", "family": "silicate glasses and oxynitrides", "design": {"base": "Si", "second": "Ca", "second_percent": 13, "third": null, "third_percent": 0, "fourth": null, "fourth_percent": 0, "nitrogen": 62}, "nominal_atomic_percent": {"Ca": 5.36, "N": 36.46, "O": 22.35, "Si": 35.84}, "method": "One cell of this glass, which learned potentials quenched from the melt and DFT then relaxed. One cell's values scatter about the glass's. Springs kept the hot anions from pairing. So fast a quench leaves more disorder than a real glass has, and the composition may really crystallise or unmix. VASP then calculated the cells in r²SCAN+rVV10 at one k-point, without spin. A cell counts as relaxed if no force is over 0.15 eV/Å. A learned potential proposes how the ions follow a strain or a field, and directions in which it slides are pinned. That can leave one cell's modulus a fifth too high. The moduli are Voigt's averages, an upper bound. Neighbours are counted within 1.32 times the cation's usual distance to its three nearest anions, and their means are over the cations. The mean bond length averages each kind of bond's median. The formation energy is from the elements' crystals and molecules, whose runs had their own cutoff and k-meshes, with no correction. The electrons' responses are plain r²SCAN's. The spectrum is of independent electrons on a finer mesh, with the empty bands raised by HSE06's shift. Tauc's line is fitted where α is 30,000 to 200,000 per cm, and no gap is given where it ends well below the cells' lowest transitions. The index is at 633 nm, from ε∞ in a finite field, with that spectrum's dispersion.", "check_against_measurements": {"summary": "Against measurements on dense films and bulk glasses of oxides and oxynitrides, this method's mean error, and its root-mean-square error in a change, were: density 1% low and 5% (45 cases); Young's modulus 18% low and 21% (29 cases); index 1% high and 3% (34 cases); dielectric constant κ 3% low and 37% (76 cases); Tauc gap 13% low and 23% (31 cases, and 1 with no value). Over amorphous materials of all sorts, they were 1% high and 2% for 50 bond lengths, and 1% high and 13% for 53 coordination numbers. No formation energy or thermal conductivity was compared.", "properties": {"density": {"bar": "met", "least_change_taken_as_resolved": "12%"}, "Young's modulus": {"bar": "missed, with an error in a change of 21% (23% among films), against a bar of 11% and 64% for predicting no change", "least_change_taken_as_resolved": "26%"}, "refractive index": {"bar": "missed, with an error in a change of 4.1% among films, against a bar of 3.5% and 19% for predicting no change", "least_change_taken_as_resolved": "7%"}, "dielectric constant κ": {"bar": "missed, with an error in a change of 37% (45% among films), against a bar of 15% and 90% for predicting no change", "least_change_taken_as_resolved": "45%"}, "Tauc gap": {"bar": "missed, with an error in a change of 23%, against a bar of 9% and 39% for predicting no change", "least_change_taken_as_resolved": "26%"}, "mean bond length": {"bar": "missed, with an error in a change of 2.7% among films, against a bar of 2% and 22% for predicting no change", "least_change_taken_as_resolved": "4%"}, "mean coordination number": {"bar": "missed, with an error in a change of 13% (15% among films), against a bar of 10% and 69% for predicting no change", "least_change_taken_as_resolved": "17%"}}}, "atoms_in_the_cell": {"Ca": 5, "N": 36, "O": 23, "Si": 36}, "density_g_per_cm3": 2.84, "youngs_modulus_gpa": 169.524, "mean_coordination": 4.268, "mean_bond_length_angstrom": 1.844, "formation_energy_ev_per_atom": -1.817, "static_dielectric_constant": 7.817, "refractive_index": 1.844, "tauc_gap_ev": 5.048, "bulk_modulus_gpa": 103.171, "shear_modulus_gpa": 69.129, "electronic_dielectric_constant": 3.319, "hse06_gap_between_levels_at_gamma_ev": 4.493, "failures": [], "structure_from_the_learned_potential": {"cubic_cell_side_angstrom": 10.697, "positions_angstrom": {"Ca": [[9.24, 2.924, 1.869], [0.626, 5.51, 0.507], [3.805, 4.117, 4.374], [0.411, 0.433, 7.634], [2.116, 7.556, 8.326]], "N": [[5.449, 7.392, 0.109], [2.317, 8.418, 4.629], [4.623, 9.879, 3.935], [2.041, 0.452, 0.079], [4.509, 1.923, 10.625], [3.231, 6.232, 6.385], [9.247, 4.368, 10.481], [2.772, 8.237, 10.531], [8.158, 3.147, 6.576], [2.75, 1.973, 8.386], [0.293, 10.191, 5.518], [10.563, 7.142, 9.076], [5.092, 2.032, 4.472], [4.283, 0.481, 6.508], [0.184, 8.907, 0.373], [7.097, 0.436, 10.624], [10.173, 1.664, 10.484], [8.36, 7.369, 10.584], [6.593, 0.6, 2.662], [2.502, 0.687, 4.167], [7.771, 6.928, 4.249], [6.045, 3.146, 1.912], [6.985, 8.85, 2.118], [4.525, 10.628, 9.143], [9.998, 4.01, 5.181], [5.816, 2.038, 8.226], [4.931, 7.457, 4.675], [0.558, 7.158, 6.478], [8.392, 1.947, 8.999], [10.668, 3.211, 8.079], [9.156, 10.644, 1.349], [3.29, 2.872, 2.318], [7.29, 5.824, 1.444], [1.494, 3.291, 10.485], [4.688, 4.838, 0.757], [9.084, 9.805, 9.194]], "O": [[4.394, 5.657, 8.735], [1.6, 3.184, 4.251], [8.695, 8.068, 7.233], [1.49, 9.651, 8.725], [8.418, 9.65, 4.354], [6.772, 5.291, 9.594], [6.589, 9.766, 7.693], [9.32, 1.394, 4.627], [9.559, 8.167, 2.573], [1.533, 5.711, 4.34], [8.733, 0.033, 6.732], [4.086, 3.591, 6.791], [5.691, 5.234, 3.569], [7.668, 2.998, 3.773], [3.798, 7.748, 2.325], [10.645, 4.54, 2.555], [4.713, 9.789, 1.195], [9.233, 5.519, 7.386], [2.118, 4.702, 8.223], [4.443, 8.434, 7.286], [0.79, 9.886, 2.828], [5.968, 6.063, 6.274], [0.801, 1.833, 2.127]], "Si": [[7.375, 2.353, 7.795], [9.684, 4.084, 6.878], [1.436, 9.964, 4.344], [5.274, 5.767, 10.128], [1.649, 9.473, 10.339], [10.294, 9.442, 1.848], [4.162, 0.646, 4.752], [1.752, 6.938, 5.429], [6.294, 6.418, 4.625], [6.257, 2.163, 3.294], [5.724, 1.045, 9.802], [8.726, 2.846, 4.989], [8.206, 9.52, 7.728], [4.696, 7.141, 6.295], [2.114, 2.051, 3.138], [6.981, 7.493, 0.933], [8.082, 5.584, 10.563], [4.437, 3.103, 1.152], [9.968, 6.997, 7.493], [9.421, 10.569, 5.227], [4.104, 8.284, 0.776], [3.539, 4.986, 7.517], [6.005, 4.851, 1.972], [8.224, 8.278, 3.498], [3.821, 8.352, 3.831], [0.534, 4.434, 4.039], [3.299, 1.011, 9.784], [9.707, 8.281, 9.95], [5.553, 9.96, 2.58], [4.955, 9.974, 7.611], [1.611, 3.275, 8.815], [8.821, 0.557, 10.161], [7.528, 10.546, 1.48], [9.656, 3.012, 9.529], [4.223, 2.009, 7.397], [1.04, 1.8, 0.491]]}}, "structure_relaxed_by_dft": {"cubic_cell_side_angstrom": 10.68, "positions_angstrom": {"Ca": [[9.219, 2.95, 1.858], [0.639, 5.505, 0.51], [3.793, 4.121, 4.364], [0.389, 0.433, 7.644], [2.092, 7.536, 8.305]], "N": [[5.451, 7.386, 0.103], [2.312, 8.407, 4.626], [4.614, 9.86, 3.927], [2.032, 0.443, 0.093], [4.486, 1.926, 10.605], [3.209, 6.233, 6.385], [9.25, 4.37, 10.472], [2.773, 8.212, 10.503], [8.153, 3.136, 6.562], [2.742, 1.964, 8.365], [0.295, 10.182, 5.528], [10.549, 7.133, 9.046], [5.08, 2.032, 4.469], [4.282, 0.469, 6.5], [0.191, 8.876, 0.375], [7.088, 0.451, 10.611], [10.152, 1.668, 10.479], [8.357, 7.359, 10.562], [6.586, 0.598, 2.668], [2.502, 0.685, 4.159], [7.768, 6.909, 4.253], [6.026, 3.139, 1.912], [6.977, 8.834, 2.121], [4.515, 10.611, 9.133], [9.985, 4.018, 5.167], [5.802, 2.033, 8.219], [4.918, 7.435, 4.674], [0.527, 7.104, 6.437], [8.383, 1.958, 8.989], [10.654, 3.206, 8.062], [9.141, 10.61, 1.33], [3.273, 2.888, 2.317], [7.278, 5.813, 1.433], [1.492, 3.282, 10.465], [4.684, 4.833, 0.742], [9.08, 9.794, 9.172]], "O": [[4.389, 5.658, 8.714], [1.603, 3.178, 4.264], [8.672, 8.055, 7.214], [1.49, 9.634, 8.708], [8.413, 9.638, 4.342], [6.768, 5.275, 9.566], [6.576, 9.744, 7.699], [9.301, 1.399, 4.603], [9.544, 8.141, 2.568], [1.568, 5.693, 4.319], [8.699, 0.047, 6.715], [4.07, 3.584, 6.773], [5.682, 5.22, 3.565], [7.657, 3.01, 3.758], [3.808, 7.725, 2.319], [10.641, 4.536, 2.546], [4.704, 9.774, 1.188], [9.191, 5.499, 7.393], [2.114, 4.694, 8.211], [4.432, 8.413, 7.284], [0.783, 9.868, 2.833], [5.957, 6.042, 6.274], [0.787, 1.833, 2.137]], "Si": [[7.361, 2.357, 7.787], [9.673, 4.079, 6.866], [1.433, 9.955, 4.346], [5.275, 5.766, 10.103], [1.649, 9.447, 10.325], [10.278, 9.417, 1.845], [4.158, 0.641, 4.748], [1.744, 6.928, 5.411], [6.287, 6.403, 4.624], [6.248, 2.162, 3.292], [5.709, 1.05, 9.793], [8.713, 2.853, 4.977], [8.192, 9.509, 7.715], [4.682, 7.122, 6.292], [2.108, 2.046, 3.139], [6.979, 7.484, 0.927], [8.082, 5.58, 10.534], [4.421, 3.106, 1.146], [9.936, 6.974, 7.473], [9.408, 10.562, 5.22], [4.104, 8.268, 0.766], [3.531, 4.983, 7.502], [5.996, 4.844, 1.967], [8.214, 8.257, 3.498], [3.815, 8.336, 3.826], [0.542, 4.43, 4.035], [3.282, 1.001, 9.768], [9.7, 8.268, 9.928], [5.543, 9.945, 2.575], [4.944, 9.953, 7.608], [1.606, 3.263, 8.796], [8.811, 0.559, 10.148], [7.517, 10.535, 1.482], [9.645, 3.013, 9.515], [4.217, 1.999, 7.383], [1.037, 1.797, 0.501]]}}, "run_times": ["melt and quench on the learned potential PET-MAD-S 1.6 (with VASP's single points, to correct its pressure), 6 runs (97 to 104 atoms): 5,863 to 7,981 s each on 4 vCPUs (AMD EPYC).", "r²SCAN+rVV10 relaxation in VASP, 6 runs (97 to 104 atoms): 185 to 629 s each on 16 vCPUs (AMD EPYC, Intel Xeon).", "r²SCAN response to a field in VASP, 4 runs (97 to 100 atoms): 699 to 878 s each on 16 vCPUs (AMD EPYC, Intel Xeon).", "r²SCAN+rVV10 force constants in VASP, 4 runs (97 to 100 atoms): 327 to 581 s each on 16 vCPUs (AMD EPYC, Intel Xeon).", "r²SCAN+rVV10 elastic constants in VASP, 6 runs (97 to 104 atoms): 559 to 800 s each on 16 vCPUs (AMD EPYC, Intel Xeon).", "HSE06 levels in VASP, 4 runs (97 to 100 atoms): 91 to 178 s each on 16 vCPUs (AMD EPYC, Intel Xeon).", "r²SCAN optical spectrum in VASP, 4 runs (97 to 100 atoms): 370 to 494 s each on 16 vCPUs (AMD EPYC, Intel Xeon)."]}